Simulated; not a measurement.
{"formula": "BaMoO4", "space_group": "I4_1/a", "property": "the elastic constants, and the bulk, shear and Young's moduli", "method": {"name": "small strains, starting from the crystal as relaxed in BEEF-vdW", "program": "VASP 6.6.1", "run_in": "BEEF-vdW", "as_run": ["VASP strained the relaxed crystal, in BEEF-vdW."], "in_general": "The cell is strained slightly along each independent direction, its atoms are relaxed, and the elastic constants are read from the stresses, in the ground state's own method and magnetic order. The moduli are Hill's means for a dense polycrystal at 0 K. They say how a perfect crystal gives at first, and nothing of when it yields or breaks. Our DFT code, VASP or ABINIT gives the forces and stresses, and our own scripts fit the constants to them. Outside our DFT code they also relax the atoms, and they correct VASP's stress for its cutoff."}, "notes": ["VASP strained the relaxed crystal, in BEEF-vdW."], "structure": {"origin_choice": 2, "cell": {"a": 5.689, "c": 13.087}, "sites": [["Ba", "4a", 0, 0.25, 0.125], ["Mo", "4b", 0, 0.25, 0.625], ["O", "16f", 0.115, 0.016, 0.7008]], "relaxed_in": "BEEF-vdW", "starting_structure": "a measured one from the Crystallography Open Database"}, "values": {"bulk_modulus_in_GPa": 51, "shear_modulus_in_GPa": 23, "Young's_modulus_in_GPa": 60}, "notes_on_the_results": {"notes": ["Elastic constants in GPa (atoms relaxed under strains of about 1%, x along a and y in the plane of a and b): C₁₁ = 83.4, C₁₂ = 42.1, C₁₃ = 34.5, C₃₃ = 72.4, C₄₄ = 24.7, C₆₆ = 27.1, C₁₆ = −9.2.", "A polycrystal, by Hill's mean: bulk modulus 51.0 GPa, shear modulus 22.9 GPa, Young's modulus 59.8 GPa, Poisson's ratio 0.30."]}, "run_times": {"this_calculation": ["The learned potential PET-OMat, finite-difference Hessian to precondition DFT's relaxation, 5 runs (12 atoms): 10 to 11 s each on 4 vCPUs (Intel Xeon), summing to 53 s.", "VASP, BEEF-vdW relaxation in a fixed cell for the elastic constants, 5 runs (12 atoms, 75 k-points): from 1.8 min (2 steps) to 9.5 min (4 steps) on 16 vCPUs, summing to 30 min.", "Together these used 8.2 vCPU-hours."]}}